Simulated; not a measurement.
{"formula": "ZrW2", "space_group": "Fd-3m", "property": "surface energy and work function", "of": {"face": "(1 1 0)", "terminations": ["ZrW, with W at 1.35 Å beneath it as cut", "W, with ZrW at 1.35 Å beneath it as cut"]}, "method": {"name": "r²SCAN on a slab", "program": "dft", "known_error": "In our r²SCAN tests, work functions were 0.2 eV too low on average and up to 0.7 (37 faces of 16 crystals), and five elements' mean surface energies within 21% of measurement; compounds' are untested."}, "notes": ["The surface stress is rough: in our test on one face of a metal, it went from 0.8 to 1.9 N/m with the mesh and the thickness.", "The cut breaks 34.0 Zr–W (3.16 Å), 14.6 W–W (2.70 Å) and 4.9 Zr–Zr (3.30 Å) bonds per nm², for the two new faces together.", "The slab's two sides differ, so its energy and stress are their means, and any pair of numbers is in the order of the terminations.", "The slab is bare and stoichiometric. A learned potential (PET-OMat) chose its cut and starting positions, from which r²SCAN relaxed it, with its middle held. A reconstruction may have been missed, and no other thickness was tried.", "The values leave out spin–orbit coupling."], "caution": "The crystal's structure or ground state is in some doubt; see the notes after the results.", "values": {"mean_surface_energy_J_per_m2": 3.19, "work_function_eV": [3.95, 3.64], "mean_tensile_surface_stress_averaged_over_directions_N_per_m": 2.6, "outer_atoms_move_out_from_slab_middle_A": [{"Zr": -0.13, "W": -0.13}, {"W": -0.21}]}, "structure": {"origin_choice": 2, "cell": {"a": 7.632}, "sites": [["Zr", "8a", 0.125, 0.125, 0.125], ["W", "16d", 0.5, 0.5, 0.5]], "relaxed_in": "r²SCAN", "starting_structure": "a measured one from the Crystallography Open Database", "slab": {"atoms": 30, "thickness_A": 13.5, "surface_cell": {"a": 5.4, "b": 7.63, "gamma": 90.0}}}, "ground_state": {"method": "r²SCAN", "program": "dft", "energy_above_hull_meV_per_atom": 0, "magnetic_order": "none"}, "notes_on_the_results": {"notes": ["Another cut of this face gives 3.2 J/m².", "The remaining notes are on the crystal's structure and ground state.", "Learned potentials relaxed some other structures of this formula and put them higher, and DFT didn't calculate them, so one may still be lower."]}, "run_times": {"this_property": ["The learned potential PET-OMat, first guess at the structure, which DFT may not use (6 atoms): 8 s on 4 vCPUs (Intel Xeon).", "The learned potential PET-OMat, screening and relaxations of candidate slabs, 4 runs (at most 112 atoms): from 29 s (1 face) to 2.5 min (7 faces) on 16 vCPUs, summing to 4.9 min.", "r²SCAN relaxation in a fixed cell, 5 runs (cell with vacuum): from 37 s (24 atoms, 49 k-points, 7 steps) to 3.0 min (60 atoms, 20 k-points, 6 steps) on 16 vCPUs (AMD EPYC), summing to 7.0 min.", "r²SCAN relaxation in a fixed cell (30 atoms, 35 k-points, cell with vacuum, 6 steps): 5 s on one H100 GPU.", "r²SCAN single point, 7 runs: from 30 s (24 atoms, 121 k-points, cell with vacuum) to 4.3 min (60 atoms, 48 k-points, cell with vacuum) on 16 vCPUs (AMD EPYC), summing to 9.8 min.", "r²SCAN single point, 5 runs: from 27 s (6 atoms, 1,815 k-points) to 3.7 min (12 atoms, 990 k-points) on 4 vCPUs, summing to 9.2 min.", "Together these used 6.4 vCPU-hours and 5 s of an H100.", "These runs were for 6 cuts of its faces together."]}}